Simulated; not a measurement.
{"formula": "CoRuS2", "space_group": "P-4m2", "property": "plasma frequency and Fermi velocity", "method": {"name": "r²SCAN+rVV10", "program": "The DFT code and BoltzTraP2 26.3.1", "known_error": "In our tests on 28 metals, its plasma frequencies missed the measured ones by 13% in the median and were mostly too high, most of all in the magnets Fe and FeSn, at 1.7 and 2.6 times the measured."}, "notes": ["BoltzTraP2 interpolated the bands from 275 irreducible k-points. The sums over the Fermi surface are at 300 K, without spin–orbit coupling. The plasma frequency is Drude's, unscreened. All electrons are taken to have one mean free path λ, which isn't calculated. Correlations that make electrons heavier are left out.", "The remaining notes are on the crystal's structure and ground state.", "r²SCAN puts the magnetic metals Cr, Fe and Co too low in energy beside many of their compounds, so this crystal's energy above the hull may be too high."], "values": {"plasma_frequency_eV": 3.6, "rms_fermi_velocity_1e5_m_per_s": 5.04, "resistivity_times_mean_free_path_1e-16_ohm_m2": 19.4, "lowest_plasma_frequency_eV": 1.21, "highest_plasma_frequency_eV": 4.32, "resistivity_times_mean_free_path_along_best_axis_1e-16_ohm_m2": 13.5, "resistivity_times_mean_free_path_along_worst_axis_1e-16_ohm_m2": 168}, "structure": {"cell": {"a": 3.681, "c": 4.961}, "sites": [["Co", "1a", 0, 0, 0], ["Ru", "1b", 0.5, 0.5, 0], ["S", "2g", 0, 0.5, 0.2556]], "relaxed_in": "r²SCAN+rVV10", "starting_structure": "a calculated one from the Alexandria database"}, "ground_state": {"method": "r²SCAN+rVV10", "program": "dft", "energy_above_hull_meV_per_atom": 189, "magnetic_order": "none"}, "notes_on_the_results": {"notes": ["The plasma frequency is 4.32 eV in the ab plane and 1.21 along c, with a root mean square of 3.60. On their own k-mesh, these sums have 0.33 states per eV and atom at the Fermi level.", "The resistivity times λ is 13.5 × 10⁻¹⁶ Ω m² in the ab plane and 168 along c, with a harmonic mean of 19.4."]}, "run_times": {"this_property": ["r²SCAN+rVV10 single point with band energies, 3 runs (4 atoms, 640 k-points): from 11 s (bands at 120 k-points) to 20 s (bands at 320 k-points) on 4 vCPUs (AMD EPYC), summing to 43 s.", "BoltzTraP2, band interpolation and Boltzmann transport, 2 runs (4 atoms, 5 bands): 3 s (120 irreducible k-points) and 4 s (275 irreducible k-points) on 4 vCPUs (AMD EPYC).", "Together these used 3.3 vCPU-minutes."]}}